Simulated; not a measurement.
{"formula": "HgCdSe2", "space_group": "Pmn2_1", "property": "surface energy and band edges", "of": {"face": "(0 1 0)", "terminations": ["HgSe, with HgSe at 1.26 Å beneath it as cut", "CdSe, with CdSe at 1.21 Å beneath it as cut"]}, "method": {"name": "r²SCAN+rVV10 on a slab, with HSE06 for the band edges that are marked so", "program": "dft", "known_error": "In our tests on ten faces, ionisation energies were on average 0.4 eV off in HSE06 and 0.8 in r²SCAN, and up to 1.1 and 1.7 too low (MgO), and seven faces' affinities 0.3 and 0.4 eV off on average, and up to 0.9 and 1.2; the surface energy is untested."}, "notes": ["The cut breaks 3.3 Cd–Se (2.64 Å) and 3.3 Hg–Se (2.66 Å) bonds per nm², for the two new faces together.", "The slab's two sides differ, so its energy and stress are their means, and any pair of numbers is in the order of the terminations.", "The slab is bare and stoichiometric. A learned potential (PET-OMat) chose its cut and starting positions, from which r²SCAN+rVV10 relaxed it, with its middle held. A reconstruction may have been missed.", "The remaining notes are on the crystal's structure and ground state.", "The ground state's two gaps alone don't show whether spin–orbit coupling has inverted the bands."], "caution": "Some of these results are doubtful; see the notes after them.", "values": {"mean_surface_energy_J_per_m2": 0.34, "ionisation_energy_eV": [5.67, 5.78], "electron_affinity_eV": [5.51, 5.63], "ionisation_energy_hse06_eV": [5.94, 6.05], "electron_affinity_hse06_eV": [5.29, 5.41], "mean_tensile_surface_stress_averaged_over_directions_N_per_m": 0.3, "outer_atoms_move_out_from_slab_middle_A": [{"Hg": -0.65, "Se": 0.23}, {"Se": 0.23, "Cd": -0.66}]}, "structure": {"cell": {"a": 4.334, "b": 7.478, "c": 7.086}, "sites": [["Hg", "2a", 0, 0.085, 0], ["Cd", "2a", 0, 0.4171, 0.4987], ["Se", "2a", 0, 0.0841, 0.6236], ["Se", "2a", 0, 0.4206, 0.1254]], "relaxed_in": "r²SCAN+rVV10", "starting_structure": "a calculated one from the Alexandria database", "slab": {"atoms": 24, "thickness_A": 22.4, "surface_cell": {"a": 4.33, "b": 7.09, "gamma": 90.0}}}, "ground_state": {"method": "r²SCAN+rVV10", "program": "dft", "energy_above_hull_meV_per_atom": 18, "magnetic_order": "none"}, "notes_on_the_results": {"notes": ["The values leave out spin–orbit coupling, which takes the crystal's gap from 0.15 to 0.07 eV, and can move both band edges. If it inverts the bands, the real face may have states that cross the gap.", "Another cut of this face gives 0.41 J/m², as the mean of its two sides.", "The remaining notes are on the crystal's structure and ground state.", "In r²SCAN+rVV10, a gap as narrow as this crystal's is often half the real one, or less."]}, "run_times": {"this_property": ["The learned potential PET-OMat, first guess at the structure, which DFT may not use (8 atoms): 7 s on 4 vCPUs (Intel Xeon).", "The learned potential PET-OMat, screening and relaxations of candidate slabs, 3 runs (at most 128 atoms): from 34 s (1 face) to 6.1 min (13 faces) on 16 vCPUs (AMD EPYC), summing to 7.4 min.", "r²SCAN+rVV10 relaxation in a fixed cell, 7 runs (cell with vacuum): from 26 s (24 atoms, 12 k-points, 4 steps) to 83 s (48 atoms, 12 k-points, 6 steps) on 16 vCPUs (AMD EPYC), summing to 6.2 min.", "r²SCAN+rVV10 single point, 10 runs (cell with vacuum): from 9 s (16 atoms, 28 k-points) to 1.8 min (48 atoms, 16 k-points) on 16 vCPUs (AMD EPYC), summing to 6.6 min.", "r²SCAN+rVV10 single point, 6 runs: from 18 s (8 atoms, 140 k-points) to 37 s (16 atoms, 80 k-points) on 4 vCPUs (AMD EPYC), summing to 2.3 min.", "r²SCAN+rVV10 single point with band energies, 3 runs (cell with vacuum): from 37 s (24 atoms, 28 k-points, bands at 26 k-points) to 86 s (48 atoms, 16 k-points, bands at 16 k-points) on 16 vCPUs (AMD EPYC), summing to 3.4 min.", "r²SCAN+rVV10 single point with band energies, 2 runs (8 atoms, bands at 1 k-point): 14 s (72 k-points) and 18 s (108 k-points) on 4 vCPUs (AMD EPYC).", "HSE06 single point, 4 runs: from 25 s (8 atoms, 72 k-points) to 1.8 min (32 atoms, 6 k-points, cell with vacuum) on 16 vCPUs (AMD EPYC), summing to 4.9 min.", "HSE06 single point with band energies (8 atoms, 72 k-points, bands at 4 k-points): 52 s on 16 vCPUs (AMD EPYC).", "Together these used 8.1 vCPU-hours.", "These runs were for 4 cuts of its faces together."]}}